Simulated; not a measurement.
{"formula": "Ni2Ge3O8", "space_group": "C2/m", "property": "altermagnetism and spin splitting", "method": {"name": "r²SCAN+U (U = 2.4 eV on Ni)", "program": "dft", "known_error": "Its classing of a given order agreed with a second analysis for all 137 antiferromagnets in our tests, so it is as sure as the calculated order and structure."}, "notes": ["The remaining notes are on the crystal's structure and ground state.", "In our tests on oxides of divalent Mn or Ni, the gap in r²SCAN with a U was mostly too narrow, by up to 1.8 eV.", "r²SCAN+U can choose the wrong magnetic order, or give one to a crystal that really has none."], "values": {"is_altermagnet": false, "largest_spin_moment_within_a_sphere_μB": 1.68}, "structure": {"cell": {"a": 9.603, "b": 5.705, "c": 4.893, "beta": 97.6}, "sites": [["Ni", "4i", 0.2898, 0, 0.9388], ["Ge", "2a", 0, 0, 0], ["Ge", "4h", 0, 0.2592, 0.5], ["O", "4i", 0.1002, 0, 0.3523], ["O", "4i", 0.3939, 0, 0.6176], ["O", "8j", 0.1152, 0.2269, 0.853]], "relaxed_in": "r²SCAN+U (U = 2.4 eV on Ni)", "starting_structure": "a calculated one from the Alexandria database"}, "ground_state": {"method": "r²SCAN+U", "program": "dft", "energy_above_hull_meV_per_atom": 78, "magnetic_order": "antiferromagnetic"}, "notes_on_the_results": {"notes": ["In the calculated order, spins are parallel out to 3.03 Å, and opposed in all of the Ni–Ni pairs at 4.00 Å and in none at 4.89 Å. The real crystal's pattern can be another.", "It isn't an altermagnet, since a translation takes one spin's atoms to the other's, which makes the two spins' bands the same at every k-point. None of the orders that were searched is one."]}}